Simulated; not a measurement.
{"formula": "CsGdZnO3", "space_group": "Cmcm", "property": "relaxed structure and formation energy", "method": {"name": "r²SCAN", "program": "dft", "known_error": "On oxides and halides in our tests, it missed measured formation enthalpies by 0.07 eV per atom and volumes by 1% on average. Its competing phases and elements may have used any of our builds. Put on one zero, their energies agreed within 0.13 meV per atom in nine of ten, but about one magnetic run in fifty ended in another state."}, "notes": ["A learned potential took the relaxation's first steps, and DFT finished it. No distortion of lower symmetry was looked for, except any that an order of spins or orbitals brings, so the crystal may be unstable against one.", "The hull is built from a list of measured and predicted phases of these elements, in the same method. Most of those were relaxed by a learned potential and then loosely by DFT, which in a few left the potential's cell as it was.", "A label such as O1 counts that element's sites, in the structure's order.", "The formation energy is relative to bcc Cs, ferromagnetic hcp Gd, hcp Zn and O₂ molecules.", "Our list of phases has no other structure of this formula, so none was compared.", "Its gap is called direct or indirect in the zone of the magnetic cell, which is twice as large as the crystal's primitive cell and folds its bands.", "The gap in r²SCAN is typically 20 to 30% too narrow, by our tests.", "r²SCAN can choose the wrong magnetic order, or give one to a crystal that really has none."], "values": {"formation_energy_eV_per_atom": -2.401, "energy_above_hull_meV_per_atom": 22, "cohesive_energy_eV_per_atom": 4.85, "band_gap_eV": 3.31, "gap_is_direct": false, "least_direct_gap_eV": 3.44, "density_g_per_cm3": 6.01, "volume_Å3_per_atom": 18.57, "magnetic_order": "antiferromagnetic", "kind_of_order_is_decided_in_this_method": true, "net_moment_μB_per_formula_unit": 0.0, "dimensions_of_bonding": 3, "is_polar": false, "nearest_neighbours_Å": {"Zn–O": 1.9, "Gd–O": 2.34, "Cs–O": 3.18}, "neighbours": {"Cs": "8 O (2 at 3.18, 2 at 3.31 and 4 at 3.38 Å) [1 more O at 4.05 Å]", "Gd": "6 O (4 at 2.34 and 2 at 2.36 Å) [GdO₆ octahedron, angles 79 to 101°]", "Zn": "4 O (2 at 1.90 and 2 at 2.10 Å) [ZnO₄, with angles of 101, 118 and 136°]", "O1": "2 Zn at 2.10 Å (118° apart), 2 Gd at 2.36 Å and 2 Cs at 3.18 Å", "O2": "1 Zn at 1.90 Å, 2 Gd at 2.34 Å and 3 Cs (1 at 3.31 and 2 at 3.38 Å)"}, "shortest_distances_of_other_pairs_Å": {"Gd–Zn": 3.01, "Cs–Zn": 3.47, "Cs–Cs": 3.61, "Gd–Gd": 3.61, "Zn–Zn": 3.61}, "lowest_mixture_of_other_formulas": [{"formula": "Gd2O3", "space_group": "Ia-3", "share_of_atoms": 0.417, "formation_energy_eV_per_atom": -3.722, "structure_is_from": "the Materials Project"}, {"formula": "Cs2Zn3O4", "space_group": "Ibam", "share_of_atoms": 0.375, "formation_energy_eV_per_atom": -1.529, "structure_is_from": "OQMD"}, {"formula": "Cs2ZnO2", "space_group": "P2_1/c", "share_of_atoms": 0.208, "formation_energy_eV_per_atom": -1.434, "structure_is_from": "the Materials Project"}], "energy_above_that_mixture_meV_per_atom": 22}, "structure": {"cell": {"a": 3.607, "b": 13.329, "c": 9.272}, "sites": [["Cs", "4c", 0, 0.2726, 0.25], ["Gd", "4a", 0, 0, 0], ["Zn", "4c", 0, 0.5498, 0.25], ["O", "4c", 0, 0.9687, 0.25], ["O", "8f", 0, 0.3967, 0.5597]], "relaxed_in": "r²SCAN", "before_relaxation": {"source": "a calculated one, made by putting other elements into a structure from the Materials Project or the Crystallography Open Database and relaxing it with the learned potential PET-OMat", "space_group": "Cmcm", "cell": {"a": 3.65, "b": 13.666, "c": 9.315}, "sites": [["Cs", "4c", 0, 0.2757, 0.25], ["Gd", "4a", 0, 0, 0], ["Zn", "4c", 0, 0.5513, 0.25], ["O", "4c", 0, 0.9684, 0.25], ["O", "8f", 0, 0.3981, 0.5571]]}}, "notes_on_the_results": {"notes": ["Through its 6 O, Gd shares edges with 2 Gd and 4 Zn, and corners with 2 Gd (Gd–O–Gd 160°). Through its 4 O, Zn shares edges with 4 Gd, and corners with 2 Zn (Zn–O–Zn 118°). That count leaves out Cs."]}, "run_times": {"relaxation_and_ground_state": ["r²SCAN single point, 13 runs (spin-polarised): from 7 s (12 atoms, 48 k-points, light settings) to 38 s (12 atoms, 192 k-points) on 4 vCPUs, summing to 3.8 min.", "r²SCAN single point (24 atoms, 96 k-points, spin-polarised): 3 s on one H100 GPU.", "r²SCAN relaxation (12 atoms, 40 k-points, spin-polarised, 6 steps): 47 s on 4 vCPUs (Intel Xeon Platinum 8488C).", "r²SCAN single point with band energies, 2 runs (24 atoms, 96 k-points, spin-polarised): 3 s (bands at 19 k-points) and 4 s (bands at 78 k-points) on one H100 GPU.", "r²SCAN single point with band energies (24 atoms, 96 k-points, bands at 9 k-points, spin-polarised): 78 s on 4 vCPUs (Intel Xeon 6975P-C).", "Together these used 24 vCPU-minutes and 11 s of an H100."]}}